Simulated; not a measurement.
{"formula": "LiCuO", "space_group": "I4/mmm", "property": "point defect", "of": {"defect": "C on O's site"}, "method": {"name": "HSE06 supercell at one k-point, with the atoms held where r²SCAN left them after a search in PBEsol, and corrected for its size", "program": "VASP 6.6.1, with our DFT code for the band gap and the permittivities, and pydefect 0.10.1 for the correction"}, "notes": ["Charges from +2 to −2 were calculated, in a supercell of 96 atoms whose images lie 11.4 Å apart. There, at one mean-value k-point, away from Γ, VASP relaxed 14 defect structures with PBEsol, and then, with r²SCAN, the best at each charge that the defect held. A relaxation stops, often at its first step in the second functional, once it is predicted to gain under 4 meV more in the first or 8 meV in the second, and that gain is counted. One that runs out of steps may have up to 50 meV left. The size correction (after Kumagai and Oba) uses a static permittivity of 6.4 to 8.6 by axis.", "Each charge's spin was chosen at a k-point that splits degenerate levels, and in PBEsol unless another came close there, so a higher one may be the true one. Only the nearest neighbours are listed, so longer bonds may be left out.", "The remaining notes are on the crystal's structure and ground state.", "r²SCAN puts Cu's and Ag's filled d levels too high, so such a compound's gap is typically 0.8 to 1.5 eV too narrow, and can close."], "structure": {"cell": {"a": 8.394, "c": 3.824}, "sites": [["Li", "8i", 0.3518, 0, 0], ["Cu", "8h", 0.3412, 0.3412, 0], ["O", "8j", 0.1904, 0.5, 0]], "relaxed_in": "r²SCAN", "starting_structure": "a measured one from the Crystallography Open Database"}, "values": {"host_band_gap_eV": 2.29, "stable_charges": [0, -1], "transition_levels": [{"charges": "0/-1", "above_valence_band_eV": 1.19, "below_conduction_band_eV": 1.11}]}, "ground_state": {"method": "r²SCAN", "program": "our DFT code", "energy_above_hull_meV_per_atom": 0, "magnetic_order": "none"}, "notes_on_the_results": {"notes": ["VASP then ran HSE06 on four of the defect's structures and on the perfect cell, with the atoms held. Those are the states that were stable in r²SCAN or might become so, and the hybrid hasn't tested any other charge. The valence-band top is the perfect cell's highest level, moved by r²SCAN's step from its k-point to the true top, and the gap of 2.3 eV is HSE06's by our DFT code.", "As the Fermi level rises through the gap, the defect's charge goes from 0 to −1. (0/−1) lies 1.19 eV above the valence-band top and 1.11 eV below the conduction-band bottom. No positive state was found to be stable in the gap (though the crossing (+1/0) lies only 0.13 eV inside the valence band).", "Counting from the valence-band top, the study from r²SCAN's energies, in the same gap, has (0/−1) at 1.28 eV.", "At a charge of −1, with one unpaired electron and 42% of the atoms' spin on one C, it has 2 Cu at 1.80 Å and 4 Li at 2.04 to 2.11 Å, where O had 2 Cu at 1.84 Å and 4 Li at 1.94 to 2.03 Å. At a charge of 0, with two unpaired electrons and 62% of the atoms' spin on one C and two Cu, it has 2 Cu at 1.81 Å and 4 Li at 2.06 to 2.13 Å, where O had 2 Cu at 1.84 Å and 4 Li at 1.94 to 2.03 Å."], "on_the_method": {"known_error": "Only two deep acceptors' levels were checked, which were 0.06 and 0.13 eV deeper than measured."}}, "run_times": {"this_property": ["Our DFT code, r²SCAN single point (12 atoms, 81 k-points): 9 s on 4 vCPUs (AMD EPYC).", "Our DFT code, HSE06 single point with band energies (12 atoms, 192 k-points, bands at 2 k-points): 51 s on 16 vCPUs (AMD EPYC).", "Our DFT code, r²SCAN single point with band energies (12 atoms, 192 k-points, bands at 4 k-points): 8 s on 4 vCPUs (AMD EPYC).", "Our DFT code, r²SCAN DFPT Γ-point phonons, permittivity and Born charges with their ground state (12 atoms, 160 k-points, further k-points of its own for the field's response): 24 s on 16 vCPUs (AMD EPYC).", "pydefect, finite-size charge corrections, 22 runs: 2 to 5 s each on 4 vCPUs (AMD EPYC), summing to 70 s.", "Its runs, timed or not, include those on the perfect crystal, and the semilocal search for the defect's structures."]}}